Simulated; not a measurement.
{"formula": "CsBrF", "space_group": "I4/mmm", "property": "band gap", "method": {"name": "HSE06, without phonons or spin–orbit coupling, but for the values that name the coupling", "program": "dft", "known_error": "In our tests on 150 semiconductors to which it gave 1 to 4 eV, HSE06 missed the measured gap by 0.3 eV on average, and was up to about 1 eV too narrow in ionic ones."}, "notes": ["In our tests on 16 gaps under 4 eV, HSE06 with the coupling was 0.2 eV narrower than measured on average, and it can be 1 eV narrower in an ionic crystal.", "Coordinates of k are in the reciprocal axes of the conventional cell."], "structure": {"cell": {"a": 4.238, "c": 19.89}, "sites": [["Cs", "4e", 0, 0, 0.1697], ["Br", "4e", 0, 0, 0.44], ["F", "4e", 0, 0, 0.3158]], "relaxed_in": "r²SCAN+rVV10", "starting_structure": "a calculated one from the Materials Project"}, "values": {"band_gap_eV": 3.85, "gap_type": "indirect", "valence_top_at": "zone-boundary point k = (0.5, 0, 0.5)", "conduction_bottom_at": "zone-boundary point k = (0, 0, 1)", "least_direct_gap_eV": 3.93, "least_direct_gap_at": "zone-boundary point k = (0, 0, 1)", "band_gap_with_spin_orbit_eV": 3.76}, "ground_state": {"method": "r²SCAN+rVV10", "program": "dft", "energy_above_hull_meV_per_atom": 0, "band_gap_eV": 2.86, "magnetic_order": "none"}, "notes_on_the_results": {"notes": ["The gap with spin–orbit coupling is HSE06's, less the 0.09 eV that the coupling takes from the gap in r²SCAN on this structure.", "In r²SCAN the coupling makes the gap direct."]}, "run_times": {"this_property": ["HSE06 single point with band energies (6 atoms, 64 k-points, bands at 2 k-points): 11 s on 16 vCPUs (AMD EPYC).", "r²SCAN single point, 2 runs (6 atoms): 4 s (64 k-points) and 11 s (243 k-points) on 4 vCPUs.", "r²SCAN single point with band energies, 2 runs (6 atoms, 64 k-points): 5 s (bands at 14 k-points) and 17 s (bands at 56 k-points) on 4 vCPUs.", "r²SCAN+SOC single point with band energies (6 atoms, 64 k-points, with a search for the band edges over many further k-points): 6 s on 16 vCPUs (AMD EPYC).", "Together these used 7.0 vCPU-minutes.", "Of these, the runs added for a study of the band edges with spin–orbit coupling (methods run: r²SCAN, r²SCAN+SOC) used 4.1 vCPU-minutes.", "A calculation may also rest on runs that weren't added for it."]}}